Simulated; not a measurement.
{"formula": "Sn3Sb4", "space_group": "P-43m", "property": "spin–orbit splittings at the band edges", "method": {"name": "r²SCAN with spin–orbit coupling", "program": "dft", "known_error": "In our tests on 11 semiconductors with no atom heavier than tellurium, r²SCAN's split-off energies were typically 5% under the measured ones (in Carrier and Wei, arXiv:cond-mat/0403409), while its gaps are usually too narrow, and its spin splittings have had only one test against measurement (Sakano et al., arXiv:1205.3005)."}, "notes": ["The bands, and so the gap, were made self-consistent with spin–orbit coupling, with no atom moved.", "Coordinates of k are in the reciprocal axes of the conventional cell.", "The remaining notes are on the crystal's structure and ground state.", "The ground state's two gaps alone don't show whether spin–orbit coupling has inverted the bands."], "caution": "Some of these results are doubtful; see the notes after them.", "values": {"r²SCAN_gap_without_the_coupling_eV": 0.15, "r²SCAN_gap_with_the_coupling_eV": 0.09, "valence_top_at": "near k = (0.1, 0.1, 0)", "conduction_bottom_at": "near k = (0.01, 0.01, 0.01)", "valence_spin_splitting_meV": 34, "conduction_spin_splitting_meV": 6}, "structure": {"cell": {"a": 6.211}, "sites": [["Sn", "3c", 0, 0.5, 0.5], ["Sb", "4e", 0.2126, 0.2126, 0.2126]], "relaxed_in": "r²SCAN+rVV10", "starting_structure": "a calculated one from the Alexandria database"}, "ground_state": {"method": "r²SCAN+rVV10", "program": "dft", "energy_above_hull_meV_per_atom": 49, "magnetic_order": "none"}, "notes_on_the_results": {"notes": ["In so narrow a gap the coupling may have inverted the bands, which this calculation doesn't check.", "Without the coupling, neither edge is a threefold level that lies clear of the other bands, so no split-off energy is given.", "Spins at the valence edge: the band's two branches lie 34 meV apart. The edge lies 0.149 Å⁻¹ from Γ, where time reversal makes them meet, and 19 meV higher than the band there. At Γ the level is fourfold, or nearly, so no one linear coefficient describes it. In the directions that were tried, a step of 0.004 Å⁻¹ parts the two levels nearest the gap as an α of up to 0.12 eV Å would, which doesn't count.", "Spins at the conduction edge: the band's two branches lie 6.5 meV apart. The edge lies 0.017 Å⁻¹ from Γ, where time reversal makes them meet, and 4.3 meV lower than the band there. At Γ the level is fourfold, or nearly, so no one linear coefficient describes it. In the directions that were tried, a step of 0.004 Å⁻¹ parts the two levels nearest the gap as an α of up to 0.19 eV Å would, which doesn't count.", "The remaining notes are on the crystal's structure and ground state.", "In r²SCAN+rVV10, a gap as narrow as this crystal's is often half the real one, or less."]}, "run_times": {"this_property": ["r²SCAN single point, 2 runs (7 atoms): 5 s (256 k-points) and 6 s (54 k-points) on 4 vCPUs (AMD EPYC).", "r²SCAN single point with band energies, 2 runs (7 atoms, 5×5×5 k-mesh): 8 s (bands at 11 k-points) and 10 s (bands at 37 k-points) on 4 vCPUs.", "r²SCAN+SOC single point with band energies (7 atoms, 54 k-points, with a search for the band edges over many further k-points): 26 s on 16 vCPUs (AMD EPYC).", "Together these used 8.9 vCPU-minutes."]}}